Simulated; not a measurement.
{"formula": "RhPdAl", "space_group": "I4mm", "property": "orbital make-up of the electronic states", "method": {"name": "r²SCAN, with Löwdin's projections of the states", "program": "our DFT code", "known_error": "In our tests on 61 crystals, our DFT code and VASP agreed within 0.05 eV on a centre and 1 point on a share nine times in ten, but another choice of orbitals often changes a share by 10 to 60% of itself, and typically moves a centre by 0.1 eV, or by 0.3 for an early metal's d and 0.7 for a metal's p."}, "notes": ["Our DFT code projects the states on free atoms' orbitals, made orthogonal by Löwdin's method, and our own script averages over energy, so counts and shares are approximate.", "A shell's centre is the mean energy of the middle 80% of its filled states, over all its element's atoms, and its marks are the means around their 10% and 90% points. Its count includes its share of the bonds, so a formally empty shell has one too.", "Energies are from the Fermi level, and states are counted down to −12 eV, or −17 for Al 3p. A shell may have gaps between its marks, so its centre is a mean and needn't be a level. Weight in a distant band can pull a mark far out, and the centre too.", "Densities of states are of both spins, and are converged to about 5%, except beside narrow peaks and in dips. Those at the Fermi level are averaged over about 0.1 eV, so beside a steep edge they take in its tail.", "The rest of the states lies in shells that aren't named, such as most elements' outer s, or in no orbital, as between the atoms. Most metals' empty p shells aren't projected on, so their neighbours' counts and shares take in part of that weight."], "values": {"filled_shells": {"Rh 4d": {"electrons_per_atom": 8.5, "centre_eV": -2.32, "lower_mark_eV": -4.7, "upper_mark_eV": -0.6}, "Pd 4d": {"electrons_per_atom": 9.3, "centre_eV": -3.31, "lower_mark_eV": -5.1, "upper_mark_eV": -1.2}, "Al 3p": {"electrons_per_atom": 2.0, "centre_eV": -4.27, "lower_mark_eV": -7.4, "upper_mark_eV": -1.2}}, "states_at_the_fermi_level_per_eV_per_atom": 0.47, "mean_states_per_eV_per_atom_in_ranges_from_the_fermi_level": {"−1.5 to 0 eV": 1.02, "−0.3 to 0 eV": 0.54, "0 to 0.3 eV": 0.44, "0 to 1.5 eV": 0.33}, "shares_at_the_fermi_level_percent": {"Rh 4d": 49, "Pd 4d": 22, "Al 3p": 15, "the rest": 14}, "states_at_the_fermi_level_per_eV_per_atom_of_its_element": {"Rh 4d": 0.69, "Pd 4d": 0.31, "Al 3p": 0.21}}, "structure": {"cell": {"a": 2.887, "c": 10.035}, "sites": [["Rh", "2a", 0, 0, 0], ["Pd", "2a", 0, 0, 0.303], ["Al", "2a", 0, 0, 0.6441]], "relaxed_in": "r²SCAN", "starting_structure": "a calculated one from the Alexandria database"}, "ground_state": {"method": "r²SCAN", "program": "our DFT code", "energy_above_hull_meV_per_atom": 84, "magnetic_order": "none"}, "notes_on_the_results": {"notes": ["Within 1.5 eV of the Fermi level the density of states, per eV and atom and averaged over about 0.1 eV, is highest (1.50) at −0.70 eV. It stays above half of that from −1.33 to −0.28 eV. Within 1.5 eV of the Fermi level it is lowest (0.22) at +1.30 eV."]}, "run_times": {"this_property": ["Our DFT code, r²SCAN single point with density of states (3 atoms, 13×13×13 k-mesh, 24×24×24 k-mesh for the density of states): 44 s on 4 vCPUs (AMD EPYC)."]}}